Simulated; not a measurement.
{"series": "added X (7.3 per nm², or 1/2 for each (1×1) cell of the unreconstructed face), on bare Al(111)", "what_changes": "the halogen X", "about": "These values are gathered from the members' own records, and the series may have further members that aren't given here. A pair of members is compared in the methods that have both. The methods disagree on it if two put it in opposite orders, each by more than any stated margin, and it's otherwise too close to tell if one is within that margin. Signs are counted likewise. A percentage is null where the mean size is within the margin. Agreement between methods doesn't show that they're right.", "quantities": [{"quantity": "the mean energy of 1/2 X₂(g) → X(surface), in eV", "methods_and_checks": ["r²SCAN+rVV10, on the lowest structures that a search on learned potentials and DFT's relaxations found. A mean or a change counts from the starting surface. RPBE and rev-vdW-DF2 are single points on the r²SCAN+rVV10 structures and lattice, and of those only rev-vdW-DF2 has dispersion. The cell keeps the untreated lattice, so a modified layer can be strained. Energies have no zero-point, thermal or spin–orbit terms, and none is a barrier. Against measurements, r²SCAN+rVV10 overbound atoms on metals by a mean 12% of their bonds (28% for halogens), where RPBE erred by 5%, and its shifts of levels were off by 38%. Both missed our marks."], "members": [{"member": "F", "note": "Back bonds broken in the cell: 16. Added atoms that lie beneath a neighbour: 2. Atoms other than H, N, O, S and halogens that lie over 1.2 Å from the starting places that they best match: 2 Al (up to 3.5 Å; 2 lifted by over 1.5 Å, and at most 3.0).", "r²SCAN+rVV10": -4.58, "RPBE": -4.08, "rev-vdW-DF2": -4.4}, {"member": "Cl", "note": "Back bonds broken in the cell: 9. Added atoms that lie beneath a neighbour: 3. Atoms other than H, N, O, S and halogens that lie over 1.2 Å from the starting places that they best match: 1 Al (up to 5.6 Å; 1 lifted by over 1.5 Å, and at most 3.6).", "r²SCAN+rVV10": -2.35, "RPBE": -1.89, "rev-vdW-DF2": -2.21}, {"member": "Br", "note": "Back bonds broken in the cell: 9. Added atoms that lie beneath a neighbour: 3. Atoms other than H, N, O, S and halogens that lie over 1.2 Å from the starting places that they best match: 1 Al (up to 5.8 Å; 1 lifted by over 1.5 Å, and at most 3.8).", "r²SCAN+rVV10": -1.94, "RPBE": -1.46, "rev-vdW-DF2": -1.82}, {"member": "I", "note": "Back bonds broken in the cell: 9. Added atoms that lie beneath a neighbour: 2. Atoms other than H, N, O, S and halogens that lie over 1.2 Å from the starting places that they best match: 1 Al (up to 6.3 Å; 1 lifted by over 1.5 Å, and at most 4.4).", "r²SCAN+rVV10": -1.39, "RPBE": -0.96, "rev-vdW-DF2": -1.32}], "agreement": {"margin": 0.03, "all methods": {"on_each_member's_sign": {"agree": 4, "disagree": 0}, "on_each_pair's_order": {"agree": 6, "disagree": 0}}, "RPBE against r²SCAN+rVV10": {"on_each_member's_sign": {"agree": 4, "disagree": 0}, "on_each_pair's_order": {"agree": 6, "disagree": 0}, "mean_difference": 0.468, "mean_absolute_difference_as_percent_of_the_mean_size": 18.2, "mean_absolute_difference_in_changes_between_members_as_percent_of_their_mean_size": 2.3}, "rev-vdW-DF2 against r²SCAN+rVV10": {"on_each_member's_sign": {"agree": 4, "disagree": 0}, "on_each_pair's_order": {"agree": 6, "disagree": 0}, "mean_difference": 0.127, "mean_absolute_difference_as_percent_of_the_mean_size": 5.0, "mean_absolute_difference_in_changes_between_members_as_percent_of_their_mean_size": 3.5}}}, {"quantity": "the change of the work function, in eV", "methods_and_checks": ["r²SCAN+rVV10, on the lowest structures that a search on learned potentials and DFT's relaxations found. A mean or a change counts from the starting surface. RPBE and rev-vdW-DF2 are single points on the r²SCAN+rVV10 structures and lattice, and of those only rev-vdW-DF2 has dispersion. The cell keeps the untreated lattice, so a modified layer can be strained. Energies have no zero-point, thermal or spin–orbit terms, and none is a barrier. Against measurements, r²SCAN+rVV10 overbound atoms on metals by a mean 12% of their bonds (28% for halogens), where RPBE erred by 5%, and its shifts of levels were off by 38%. Both missed our marks. A rebuilt layer's shift of levels depends on the structure that its search ended in, which all the methods share. In 76 such layers a second search moved it by a mean 22% (0.24 eV) in r²SCAN+rVV10, and by up to 2 eV, with a change of sign. It moved 78 plain overlayers' shifts by a mean 4%, and seven of those by 0.05 to 0.5 eV."], "members": [{"member": "F", "r²SCAN+rVV10": 0.52, "RPBE": 0.56, "rev-vdW-DF2": 0.6}, {"member": "Cl", "r²SCAN+rVV10": 1.1, "RPBE": 1.13, "rev-vdW-DF2": 1.14}, {"member": "Br", "r²SCAN+rVV10": 1.11, "RPBE": 1.11, "rev-vdW-DF2": 1.12}, {"member": "I", "r²SCAN+rVV10": 1.2, "RPBE": 1.19, "rev-vdW-DF2": 1.18}], "agreement": {"margin": 0.03, "all methods": {"on_each_member's_sign": {"agree": 4, "disagree": 0}, "on_each_pair's_order": {"agree": 5, "disagree": 0, "too_close_to_tell": 1}}, "RPBE against r²SCAN+rVV10": {"on_each_member's_sign": {"agree": 4, "disagree": 0}, "on_each_pair's_order": {"agree": 5, "disagree": 0, "too_close_to_tell": 1}, "mean_difference": 0.015, "mean_absolute_difference_as_percent_of_the_mean_size": 2.0, "mean_absolute_difference_in_changes_between_members_as_percent_of_their_mean_size": 8.8}, "rev-vdW-DF2 against r²SCAN+rVV10": {"on_each_member's_sign": {"agree": 4, "disagree": 0}, "on_each_pair's_order": {"agree": 5, "disagree": 0, "too_close_to_tell": 1}, "mean_difference": 0.0275, "mean_absolute_difference_as_percent_of_the_mean_size": 3.8, "mean_absolute_difference_in_changes_between_members_as_percent_of_their_mean_size": 16.1}}}, {"quantity": "the energy to take off AlX(g), in eV", "methods_and_checks": ["r²SCAN+rVV10. Each value is one local removal from the lowest structure that a search found, with ligands from within 5 Å. What stays behind was only relaxed, so a value is an upper bound, and can jump by several eV between members with the atom that was within reach and how well its hole heals. All the methods share those structures, so their agreement doesn't make such a jump a trend in etching. None has been checked against a measurement. RPBE and rev-vdW-DF2 are single points on the r²SCAN+rVV10 structures and lattice, and of those only rev-vdW-DF2 has dispersion. The cell keeps the untreated lattice, so a modified layer can be strained. Energies have no zero-point, thermal or spin–orbit terms, and none is a barrier."], "members": [{"member": "F", "note": "Bonds cut: 8 Al–Al and 1 Al–F. It had none of its 1 ligand, and took 1 from other atoms.", "r²SCAN+rVV10": 2.72, "RPBE": 1.82, "rev-vdW-DF2": 2.17}, {"member": "Cl", "note": "Bonds cut: 8 Al–Al and 1 Al–Cl. It had 1 of its 1 ligand already.", "r²SCAN+rVV10": 2.56, "RPBE": 1.48, "rev-vdW-DF2": 2.01}, {"member": "Br", "note": "Bonds cut: 3 Al–Br. It had 1 of its 1 ligand already.", "r²SCAN+rVV10": 2.37, "RPBE": 1.7, "rev-vdW-DF2": 1.94}, {"member": "I", "note": "Bonds cut: 3 Al–I. It had 1 of its 1 ligand already.", "r²SCAN+rVV10": 2.43, "RPBE": 2.15, "rev-vdW-DF2": 2.01}], "agreement": {"margin": 0.03, "all methods": {"on_each_member's_sign": {"agree": 4, "disagree": 0}, "on_each_pair's_order": {"agree": 3, "disagree": 3}}, "RPBE against r²SCAN+rVV10": {"on_each_member's_sign": {"agree": 4, "disagree": 0}, "on_each_pair's_order": {"agree": 3, "disagree": 3}, "mean_difference": -0.733, "mean_absolute_difference_as_percent_of_the_mean_size": 29.1, "mean_absolute_difference_in_changes_between_members_as_percent_of_their_mean_size": 222.9}, "rev-vdW-DF2 against r²SCAN+rVV10": {"on_each_member's_sign": {"agree": 4, "disagree": 0}, "on_each_pair's_order": {"agree": 5, "disagree": 0, "too_close_to_tell": 1}, "mean_difference": -0.488, "mean_absolute_difference_as_percent_of_the_mean_size": 19.3, "mean_absolute_difference_in_changes_between_members_as_percent_of_their_mean_size": 43.2}}}, {"quantity": "the energy to take off AlX₃(g), in eV", "methods_and_checks": ["r²SCAN+rVV10. Each value is one local removal from the lowest structure that a search found, with ligands from within 5 Å. What stays behind was only relaxed, so a value is an upper bound, and can jump by several eV between members with the atom that was within reach and how well its hole heals. All the methods share those structures, so their agreement doesn't make such a jump a trend in etching. None has been checked against a measurement. RPBE and rev-vdW-DF2 are single points on the r²SCAN+rVV10 structures and lattice, and of those only rev-vdW-DF2 has dispersion. The cell keeps the untreated lattice, so a modified layer can be strained. Energies have no zero-point, thermal or spin–orbit terms, and none is a barrier."], "members": [{"member": "F", "note": "Bonds cut: 3 Al–F. It had 3 of its 3 ligands already.", "r²SCAN+rVV10": 2.32, "RPBE": 1.28, "rev-vdW-DF2": 1.97}, {"member": "Cl", "note": "Bonds cut: 1 Al–Cl. It had 3 of its 3 ligands already.", "r²SCAN+rVV10": 1.35, "RPBE": 0.57, "rev-vdW-DF2": 1.38}, {"member": "Br", "note": "Bonds cut: 2 Al–Br. It had 3 of its 3 ligands already.", "r²SCAN+rVV10": 1.32, "RPBE": 0.36, "rev-vdW-DF2": 1.33}, {"member": "I", "note": "Bonds cut: 2 Al–I. It had 3 of its 3 ligands already.", "r²SCAN+rVV10": 1.21, "RPBE": 0.21, "rev-vdW-DF2": 1.18}], "agreement": {"margin": 0.03, "all methods": {"on_each_member's_sign": {"agree": 4, "disagree": 0}, "on_each_pair's_order": {"agree": 5, "disagree": 0, "too_close_to_tell": 1}}, "RPBE against r²SCAN+rVV10": {"on_each_member's_sign": {"agree": 4, "disagree": 0}, "on_each_pair's_order": {"agree": 5, "disagree": 0, "too_close_to_tell": 1}, "mean_difference": -0.945, "mean_absolute_difference_as_percent_of_the_mean_size": 61.0, "mean_absolute_difference_in_changes_between_members_as_percent_of_their_mean_size": 24.4}, "rev-vdW-DF2 against r²SCAN+rVV10": {"on_each_member's_sign": {"agree": 4, "disagree": 0}, "on_each_pair's_order": {"agree": 5, "disagree": 0, "too_close_to_tell": 1}, "mean_difference": -0.085, "mean_absolute_difference_as_percent_of_the_mean_size": 6.8, "mean_absolute_difference_in_changes_between_members_as_percent_of_their_mean_size": 35.1}}}, {"quantity": "the energy to take off AlX₂(g), in eV", "methods_and_checks": ["r²SCAN+rVV10. Each value is one local removal from the lowest structure that a search found, with ligands from within 5 Å. What stays behind was only relaxed, so a value is an upper bound, and can jump by several eV between members with the atom that was within reach and how well its hole heals. All the methods share those structures, so their agreement doesn't make such a jump a trend in etching. None has been checked against a measurement. RPBE and rev-vdW-DF2 are single points on the r²SCAN+rVV10 structures and lattice, and of those only rev-vdW-DF2 has dispersion. The cell keeps the untreated lattice, so a modified layer can be strained. Energies have no zero-point, thermal or spin–orbit terms, and none is a barrier."], "members": [{"member": "Br", "note": "Bonds cut: 2 Al–Br. It had 2 of its 2 ligands already.", "r²SCAN+rVV10": 2.53, "RPBE": 1.75, "rev-vdW-DF2": 2.42}, {"member": "I", "note": "Bonds cut: 2 Al–I. It had 2 of its 2 ligands already.", "r²SCAN+rVV10": 2.23, "RPBE": 1.48, "rev-vdW-DF2": 2.08}], "agreement": {"margin": 0.03, "all methods": {"on_each_member's_sign": {"agree": 2, "disagree": 0}, "on_each_pair's_order": {"agree": 1, "disagree": 0}}, "RPBE against r²SCAN+rVV10": {"on_each_member's_sign": {"agree": 2, "disagree": 0}, "on_each_pair's_order": {"agree": 1, "disagree": 0}, "mean_difference": -0.765, "mean_absolute_difference_as_percent_of_the_mean_size": 32.1, "mean_absolute_difference_in_changes_between_members_as_percent_of_their_mean_size": 10.0}, "rev-vdW-DF2 against r²SCAN+rVV10": {"on_each_member's_sign": {"agree": 2, "disagree": 0}, "on_each_pair's_order": {"agree": 1, "disagree": 0}, "mean_difference": -0.13, "mean_absolute_difference_as_percent_of_the_mean_size": 5.5, "mean_absolute_difference_in_changes_between_members_as_percent_of_their_mean_size": 13.3}}}]}